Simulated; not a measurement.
{"property": "core-level binding energies and their shifts (XPS)", "surface": "α-cristobalite SiO₂(101) with 4.9 single silanols per nm²", "species": "AlH3(NMe3) (trihydrido(trimethylamine)aluminium), adsorbed whole. No atom of it is within bonding distance of the surface, and it has no ordinary hydrogen bond.", "structure_from": "r²SCAN+rVV10 in our DFT code relaxed it, after a search with a learned potential. It's the lowest structure found in which the adsorbate stays whole, and its reactions, which may lead lower, weren't searched for. In that functional it lies at -0.87 eV from the clean slab and the free adsorbate.", "series": ["Core levels after adsorption of compounds of Al on α-cristobalite SiO₂(101) with 4.9 single silanols per nm², changing the ligands", "Core levels after adsorption of AlH3(NMe3) on the metals, nitrides and oxides that meet in selective deposition, changing the surface"], "slab": "The slab was cut from the bulk crystal, with two sheets of tetrahedra. Its lowest layers are held at the bulk's places, and their cut bonds are capped with H. Its top was annealed with the learned potential PET-MAD-S 1.6, and r²SCAN+rVV10 then chose among several forms. Here its cell has 64 O, 32 Si, 28 H, Al, 3 C and N in all, on 1.63 nm², which makes 0.61 of the added species per nm².", "definition": "A binding energy is the energy that takes one electron out of that atom's core shell, with the other electrons relaxed and the nuclei held, as in the main line of an X-ray photoelectron spectrum (XPS). It counts from the clean face's vacuum level, with the substrate's own lines held where they are on the clean face, as spectra are aligned in practice. A measured spectrum counts from the sample's Fermi level, and so lies several eV lower, so it's the distances between the lines here, the substrate's included, that compare with one. A shift is this line less the other, so that a positive one is a higher binding energy. Its initial-state part is the change in the depth of the shell's Kohn–Sham level without a hole, and its final-state part is the rest, which is negative where the hole is better screened. Satellites, multiplets and vibrations are left out.", "method": "Plane-wave PAW DFT in VASP 6.6.1, in r²SCAN, HSE06 and PBEsol, all on that one structure, with a cutoff of 450 eV, real-space projectors, Gaussian smearing of 0.05 eV, the Γ point, and the Coulomb kernel cut off across the vacuum. The PAW files are O, Si_GW, H, Al_GW, C and N_GW. Each energy is the difference of two self-consistent total energies, with and without the hole (ΔSCF). The hole is spherical and has no spin, and the rest of the core is frozen. The runs have no spin. The electron leaves the slab. Our own classical correction turns the thin slab, with a hole in every cell, into a thick solid with one hole. It treats the hole as a charge in a layered dielectric (after Komsa and Pasquarello, Phys. Rev. Lett. 110, 095505, 2013), whose permittivity is the slab's own answer to a field in r²SCAN. With a hole the bands' fillings are held, with few or no empty bands, so VASP's warnings of too few bands and of their order are expected. The energy is minimised until a step gains under 3 meV, or for at most 16 steps (twice, if those still gain over 30), in PBEsol from the ground state's orbitals, and then in each other functional from the last one's. That aims at the state which grows out of the ground state, though where the hole pulls an empty level down, electrons can drift into it. Charges are Bader's, from critic2, and count the hole's own. They're only a rough guide to a shift, since a hole makes its atom's basin swell, and the border between two atoms of one element moves easily. So a species' gain of Bader electrons overstates what the hole draws from the slab, most of all where its atom is bonded to the surface. A bond here is a distance within about 0.4 Å of the sum of two covalent radii.", "scale": "The calculation gives only differences, so each functional is made to match one measured line of each element, which no shift depends on: Al 2p3/2 at 72.7 eV from the Fermi level in aluminium (as given by Preobrajenski et al., 2021), with HSE06 made to match r²SCAN on AlCl3 gas instead; N 1s at 405.52 eV in NH3 gas (as given by Jana and Herbert, 2023); C 1s at 290.84 eV in CH4 gas (as given by Wang and Chong, 2025); O 1s at 539.9 eV in H2O gas (as given by Ozaki et al., 2016); Si 2p3/2 at 107.1 eV in SiH4 gas (our estimate from the 107.3 eV that Ozaki et al., 2016 give for Si 2p, which we take for the doublet's centre). ", "known_errors": "Our lab check was on OH, water and small molecules on oxides, half of them on TiO₂. r²SCAN missed 14 measured shifts between two lines of one element in one sample by 0.30 eV on average, or 11% of their mean size (HSE06 by 0.31 eV and PBEsol by 0.29 eV), and by 1.1 at most, and had the right sign in 14 of the 14 of 0.2 eV or more. It missed 4 distances between lines of unlike elements by 0.34 eV on average, or 0.16% (HSE06 by 0.26 eV and PBEsol by 0.53 eV), and by 0.5 at most. That met our own marks. It had no case like this one, with such a species on this sort of substrate, so these values' errors may be larger. The scale of Al is set in a metallic crystal, and carries over to other materials less well. On such scales r²SCAN's binding energies of gases were off from measurements by -0.1 to +0.1 eV for Sn, -1.2 to -0.3 eV for Ti, -1.1 to -0.3 eV for Cr, +0.3 to +0.4 eV for Fe and +0.2 to +0.9 eV for Co (at most 0.3%), and no other element was tested. A distance between such a line and another element's has that error too, and shifts between like compounds should be surer. On the molecules by which we chose the PAW files, r²SCAN's shifts differed on average from those of all-electron PySCF, whose whole core relaxes, by 0.15 eV for Al (6%; 6 molecules; 0.09 eV in the final-state part alone), 0.04 eV for N (1%; 8 molecules; 0.02 eV in the final-state part alone), 0.05 eV for C (1%; 10 molecules; 0.03 eV in the final-state part alone), 0.03 eV for O (2%; 8 molecules; 0.05 eV in the final-state part alone) and 0.18 eV for Si (7%; 6 molecules; 0.11 eV in the final-state part alone). In tests on a few insulators and semiconductors, a line moved by 0.03 eV on average and 0.16 at most with the holes twice as far apart, at the same coverage (21 holes, in PBEsol); by 0.03 eV on average and 0.10 at most with a thicker slab (9 holes, in PBEsol); by 0.01 eV on average and 0.08 at most with a finer k-mesh (15 holes, in PBEsol); by 0.03 eV on average and 0.13 at most with a cutoff of 600 eV and exact projectors (9 holes, in r²SCAN). Between our thin slabs of one compound, the distance of the substrate's own lines from each other varies by up to about 0.4 eV (0.7 in SrTiO₃). No shift of a surface species from a free molecule was checked against measurements, and such a one also has the error of the face's vacuum level. The lines are for this coverage, and include the field of the species in the other cells. In three PBEsol tests outside metals, a quarter of the coverage moved a line by 0.14 to 0.37 eV, or 14 to 27% of the species' change to the vacuum level. A line also depends on its structure: bonds 0.02 Å shorter moved one molecule's Hf 4f by 0.22 eV.", "substrate": {"about": "Its own lines are of a hole on one atom near the clean slab's middle, which is only 4 Å under its outermost atoms, moved by their initial-state shifts to the mean of that element's atoms there.", "binding_energy_eV": {"Si 2p3/2": {"r²SCAN": 108.64, "HSE06": 108.69, "PBEsol": 108.4}, "O 1s": {"r²SCAN": 537.97, "HSE06": 537.95, "PBEsol": 537.94}}, "electronic_permittivity_in_the_slab's_middle_in_r²SCAN": 2.2, "change_of_the_vacuum_level_from_the_clean_face's_in_r²SCAN_eV": -0.52}, "lines": [{"line": "Al 2p3/2", "atom": "Al1", "which_is": "Al in AlH3(NMe3) (which has no bond to the surface), bonded to 3 H and N", "atoms_like_it_with_itself": 1, "bond_lengths_ang": {"H": [1.59, 1.61, 1.62], "N": [1.99]}, "height_over_the_clean_face's_outermost_heavy_atom_ang": 2.6, "binding_energy_eV": {"r²SCAN": 79.32, "HSE06": 79.26, "PBEsol": 79.23}, "shifts": [{"from": "free AlH3(NMe3)'s Al bonded to 3 H and N", "eV": {"r²SCAN": 0.84, "HSE06": 0.84, "PBEsol": 0.81}, "initial-state_part_in_r²SCAN_eV": 1.56, "final-state_part_in_r²SCAN_eV": -0.72}], "in_r²SCAN": {"bader_charge_without_and_with_the_hole_e": [2.23, 2.24], "species'_gain_of_bader_electrons_with_the_hole": 0.1, "correction_for_the_hole's_images_already_included_eV": 2.32}}, {"line": "N 1s", "atom": "N2", "which_is": "N in AlH3(NMe3) (which has no bond to the surface), bonded to 3 C and Al", "atoms_like_it_with_itself": 1, "bond_lengths_ang": {"C": [1.48, 1.48, 1.48], "Al": [1.99]}, "height_over_the_clean_face's_outermost_heavy_atom_ang": 2.4, "binding_energy_eV": {"r²SCAN": 406.74, "HSE06": 406.81, "PBEsol": 406.86}, "shifts": [{"from": "free AlH3(NMe3)'s N bonded to 3 C and Al", "eV": {"r²SCAN": 0.18, "HSE06": 0.2, "PBEsol": 0.15}, "initial-state_part_in_r²SCAN_eV": 0.82, "final-state_part_in_r²SCAN_eV": -0.64}], "in_r²SCAN": {"bader_charge_without_and_with_the_hole_e": [-1.3, -1.23], "species'_gain_of_bader_electrons_with_the_hole": 0.07, "correction_for_the_hole's_images_already_included_eV": 2.32}}, {"line": "C 1s", "atom": "C3", "which_is": "C in AlH3(NMe3) (which has no bond to the surface), bonded to 3 H and N", "atoms_like_it_with_itself": 3, "bond_lengths_ang": {"H": [1.09, 1.09, 1.09], "N": [1.48]}, "height_over_the_clean_face's_outermost_heavy_atom_ang": 2.5, "binding_energy_eV": {"r²SCAN": 292.11, "HSE06": 292.13, "PBEsol": 292.05}, "shifts": [{"from": "free AlH3(NMe3)'s C bonded to 3 H and N", "eV": {"r²SCAN": -0.03, "HSE06": -0.02, "PBEsol": -0.06}, "initial-state_part_in_r²SCAN_eV": 0.58, "final-state_part_in_r²SCAN_eV": -0.61}], "in_r²SCAN": {"bader_charge_without_and_with_the_hole_e": [0.28, -0.8], "species'_gain_of_bader_electrons_with_the_hole": 0.06, "range_of_the_like_atoms'_initial-state_shifts_from_this_one_eV": [-0.21, 0.15], "correction_for_the_hole's_images_already_included_eV": 2.32}}], "agreement_of_the_functionals": {"shifts_whose_sign_they_agree_on": 2, "shifts_whose_sign_they_disagree_on": 0, "other_shifts_within_0.1_eV_of_zero_in_one_or_more": 1, "their_mean_span": "0.04 eV, or 12% of the shifts' mean size"}, "structure": {"about": "In Å, with z along the outward normal. The atoms with lines are numbered, and the rest of the species and the slab's nearest atoms follow.", "cell_ang": [[12.857, 0.0, 0.0], [-2.052, 12.692, 0.0], [0.0, 0.0, 23.0]], "atoms": ["Al1 0.00 0.00 0.00", "N2 0.76 1.83 -0.20", "C3 -0.31 2.86 -0.11", "H -0.98 -0.13 -1.28", "H -0.68 0.00 1.44", "H 1.31 -0.91 -0.23", "C 1.75 2.06 0.89", "C 1.45 1.95 -1.51", "H 1.24 1.99 1.85", "H 2.53 1.30 0.83", "H 2.19 3.05 0.78", "H -0.82 2.76 0.84", "H 0.13 3.85 -0.20", "H -1.02 2.71 -0.92", "H 1.86 2.95 -1.63", "H 2.26 1.22 -1.56", "H 0.74 1.75 -2.31", "H -1.97 0.84 -2.10", "H 1.45 -1.51 -1.73", "H -1.45 -1.73 -2.46", "O 3.34 4.31 -2.86", "O -2.53 1.53 -2.50", "O 1.45 -1.93 -2.61", "O -0.87 3.13 -3.88", "O 2.88 -0.03 -3.89", "O -2.25 -2.09 -2.85", "O 0.30 -0.20 -4.30", "O 1.64 3.30 -4.61", "H 4.23 4.57 -2.58", "Si 3.18 3.69 -4.36", "Si -2.15 2.15 -3.96", "Si 0.17 3.93 -4.84", "Si 1.64 -1.06 -3.97"]}, "run_times": ["the ground state of a slab in VASP, in PBEsol and then r²SCAN and then HSE06, with its answer to a field (129 atoms): 1,358 s on 16 vCPUs (Intel Xeon).", "a core hole of a slab in VASP, in PBEsol and then r²SCAN and then HSE06, 3 runs (129 atoms): 806 to 920 s each on 16 vCPUs (AMD EPYC, Intel Xeon)."]}